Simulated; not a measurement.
{"formula": "Cs2KCeBr6", "space_group": "Fm-3m", "property": "orbital make-up of the electronic states", "method": {"name": "r²SCAN+U (U = 1 eV on Ce), with Löwdin's projections of the states", "program": "dft", "known_error": "We haven't tested it with a U on an f shell, and without a U another choice of orbitals often changes a share by 10 to 60% of itself, and typically moves a centre by 0.1 eV, or by 0.3 for an early metal's d and 0.7 for a metal's p."}, "notes": ["The DFT code projects the states on free atoms' orbitals, made orthogonal by Löwdin's method, and our own script averages over energy, so counts and shares are approximate.", "A shell's centre is the mean energy of the middle 80% of its filled states, over all its element's atoms, and its marks are the means around their 10% and 90% points. Its count includes its share of the bonds, so a formally empty shell has one too.", "Energies are from the valence-band top, and states are counted down to −12 eV, or −17 for Cs 5p, K 3p, Ce 5d and Br 4p. A shell may have gaps between its marks, so its centre is a mean and needn't be a level. Weight in a distant band can pull a mark far out, and the centre too.", "The U lowers the filled states of the shell that it acts on and raises the empty ones, so these figures depend on its size.", "The shares of the highest filled and the lowest empty state are means over any states that are degenerate with them. Those within 0.3 eV can differ, since a flatter band nearby can outweigh that state.", "The rest of the states lies in shells that aren't named, such as most elements' outer s, or in no orbital, as between the atoms. Most metals' empty p shells aren't projected on, so their neighbours' counts and shares take in part of that weight.", "The empty d shell of Cs isn't projected on, so the other atoms' shares take in part of that weight.", "The d shell of Ce is wide enough to take in part of the neighbours' states, so its weight in the filled states can be too high.", "These states are calculated without spin–orbit coupling, which would split Br 4p, Ce 4f and Cs 5p.", "The remaining notes are on the crystal's structure and ground state.", "In our tests on UO₂, CeO₂ and CeF₃, the gap in r²SCAN+U was about 1 to 3 eV too narrow (against the measured gaps in Chen and Kaltsoyannis, J. Phys. Chem. C 126, 11426, 2022; Lukens et al., Chemical Science, 2023; and Itoh et al., Journal of Luminescence, 2009).", "r²SCAN+U can choose the wrong magnetic order, or give one to a crystal that really has none."], "caution": "The crystal's structure or ground state is in some doubt; see the notes after the results.", "values": {"filled_shells": {"Cs 5p": {"electrons_per_atom": 6.0, "centre_eV": -8.48, "lower_mark_eV": -8.5, "upper_mark_eV": -8.5}, "K 3p": {"electrons_per_atom": 6.0, "centre_eV": -13.0, "lower_mark_eV": -13.3, "upper_mark_eV": -13.0}, "Ce 5d": {"electrons_per_atom": 1.7, "centre_eV": null, "lower_mark_eV": null, "upper_mark_eV": -2.7}, "Ce 4f": {"electrons_per_atom": 1.2, "centre_eV": -0.18, "lower_mark_eV": -2.1, "upper_mark_eV": 0.0}, "Br 4p": {"electrons_per_atom": 5.6, "centre_eV": -2.41, "lower_mark_eV": -3.2, "upper_mark_eV": -1.8}}, "shares_within_0.3_eV_of_the_valence_band_top_percent": {"Ce 4f": 100}, "shares_within_0.3_eV_of_the_conduction_band_bottom_percent": {"Ce 4f": 96, "Br 4p": 3, "the rest": 1}, "shares_of_the_highest_filled_state_percent": {"Ce 4f": 100}, "shares_of_the_lowest_empty_state_percent": {"Ce 4f": 96, "Br 4p": 2, "the rest": 2}, "other_spins_edge_below_the_valence_band_top_eV": 1.62, "other_spins_edge_above_the_conduction_band_bottom_eV": 0.86, "top_and_bottom_have_opposite_spins": false}, "structure": {"cell": {"a": 12.003}, "sites": [["Cs", "8c", 0.25, 0.25, 0.25], ["K", "4a", 0, 0, 0], ["Ce", "4b", 0.5, 0.5, 0.5], ["Br", "24e", 0.2591, 0, 0]], "relaxed_in": "r²SCAN+U (U = 1 eV on Ce)", "starting_structure": "a calculated one from the Materials Project"}, "ground_state": {"method": "r²SCAN+U", "program": "dft", "energy_above_hull_meV_per_atom": 27, "magnetic_order": "ferromagnetic", "kind_of_order_is_decided_in_this_method": false}, "notes_on_the_results": {"notes": ["Part of Ce 5d lies far down, among the s bands, which pull its lower mark down to −14.5 eV, and can pull its centre too, which comes out at −4.10 eV, so neither is given as a value.", "The highest energy at which Cs 5p holds most of the states is −8.45 eV, and the next band begins 4.80 eV above that. The highest energy at which K 3p holds most of the states is −12.95 eV, and the next band begins 4.40 eV above that.", "The remaining notes are on the crystal's structure and ground state.", "The magnetic order is undecided, since the lowest states are too close to rank with confidence. The spins lie 8.5 Å or more apart and hardly couple, so they would be paramagnetic at all but the lowest temperatures.", "The electrons with a U may settle in several states, and this is the lowest that a search found in this cell."]}, "run_times": {"this_property": ["r²SCAN+U single point with density of states (10 atoms, 4×4×4 k-mesh, 8×8×8 k-mesh for the density of states, spin-polarised): 12 s on 16 vCPUs (AMD EPYC)."]}}